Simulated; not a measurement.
{"formula": "Mn2CoSb", "space_group": "Imm2", "property": "phonon spectrum", "method": {"name": "harmonic phonons by finite displacements in r²SCAN", "program": "The DFT code for the forces and phonopy 4.13 for the dynamical matrices, with our own scripts for the force constants, their interpolation and the sums", "known_error": "In our tests on crystals that r²SCAN makes magnetic metals, the highest optical frequency at Γ, without any longitudinal shift, was typically 4% from the measured one and at worst 19% (12 crystals), but it gave a stable ferromagnet (hcp Co) a large imaginary mode in two programs. Those tests had phonopy's usual interpolation, and not this one, which hasn't been tested against measurement. It's least sure for the softest sound waves, which it can make too stiff or too soft, and so for the displacements, above all in layers, chains or molecules."}, "notes": ["The force constants are from frozen waves at 12 distinct wavevectors, on a superlattice that is at least 11 Å across.", "The electrons are smeared by 0.15 eV, which weakens any anomaly that comes from the Fermi surface.", "The sums over the modes are given whether or not the crystal survives to each temperature, and leave out anharmonicity, thermal expansion, the electrons' part and the spins' part.", "The k-points can move a metal's low modes far: in our tests a denser mesh raised one by half in one metal, and made a large imaginary one real in another.", "An instability that the Fermi surface causes between the calculated wavevectors could be missed, as could a weak one to a uniform strain.", "The Debye temperature is that of a Debye spectrum with the same mean frequency, and can lie far from the usual one, which rests on the sound waves.", "Wavevectors q are in the reciprocal axes of the conventional cell.", "The values leave out spin–orbit coupling.", "The remaining notes are on the crystal's structure and ground state.", "r²SCAN puts the magnetic metals Cr, Fe and Co too low in energy beside many of their compounds, so one that has been made can seem unstable, most of all where that element is among its competing phases.", "r²SCAN can give a metal moments that are too large, or that the real one lacks, and can choose the wrong order.", "r²SCAN's large moments on Mn made several metals' volumes over 5% too large in our tests."], "caution": "The crystal's structure or ground state is in some doubt; see the notes after the results.", "values": {"has_imaginary_modes": false, "highest_frequency_cm-1": 258, "optical_frequencies_at_gamma_cm-1": [106, 134, 152, 168, 170, 172, 222, 225, 240], "frequencies_at_zone_boundary_cm-1": {"q = (1/2, 1/2, 0)": [45, 55, 96, 110, 126, 142, 145, 162, 180, 202, 227, 258], "q = (1/2, 0, 1/2)": [52, 81, 106, 115, 139, 142, 164, 177, 180, 195, 208, 234], "q = (0, 1/2, 1/2)": [70, 86, 89, 115, 130, 150, 156, 167, 187, 195, 202, 230], "q = (0, 0, 1)": [86, 96, 96, 115, 125, 143, 146, 146, 149, 204, 231, 240]}, "dispersion_cm-1": {"(ζ, 0, 0)": {"ζ = 0": [0, 0, 0, 106, 134, 152, 168, 170, 172, 222, 225, 240], "ζ = 1/4*": [46, 65, 74, 98, 134, 154, 160, 179, 180, 210, 213, 241], "ζ = 1/2": [38, 89, 103, 115, 129, 148, 168, 172, 186, 193, 209, 232], "ζ = 3/4*": [49, 102, 109, 115, 130, 133, 150, 157, 173, 210, 222, 230], "ζ = 1": [86, 96, 96, 115, 125, 143, 146, 146, 149, 204, 231, 240]}, "(0, ζ, 0)": {"ζ = 0": [0, 0, 0, 106, 134, 152, 168, 170, 172, 222, 225, 240], "ζ = 1/4*": [49, 60, 81, 108, 115, 151, 160, 176, 183, 208, 214, 242], "ζ = 1/2": [77, 85, 100, 119, 121, 139, 165, 172, 186, 193, 201, 232], "ζ = 3/4*": [83, 89, 98, 110, 135, 142, 150, 157, 170, 210, 220, 222], "ζ = 1": [86, 96, 96, 115, 125, 143, 146, 146, 149, 204, 231, 240]}, "(0, 0, ζ)": {"ζ = 0": [0, 0, 0, 106, 134, 152, 168, 170, 172, 222, 225, 240], "ζ = 1/4*": [24, 27, 32, 105, 134, 151, 167, 167, 169, 223, 227, 236], "ζ = 1/2": [50, 55, 67, 103, 134, 145, 159, 160, 164, 226, 227, 233], "ζ = 3/4*": [73, 81, 100, 100, 134, 136, 150, 153, 156, 212, 230, 238], "ζ = 1": [86, 96, 96, 115, 125, 143, 146, 146, 149, 204, 231, 240]}}, "density_of_states": {"bin_width_cm-1": 20, "percent_of_modes": [0, 1, 6, 7, 7, 12, 11, 13, 13, 10, 7, 9, 4]}, "mean_frequency_cm-1": 147, "mean_frequency_by_element_cm-1": {"Mn": 170, "Co": 119, "Sb": 131}, "debye_temperature_of_the_mean_frequency_K": 283, "widest_gap_cm-1": 0, "zero_point_energy_meV_per_atom": 27.4, "vibrational_free_energy_meV_per_atom": {"50 K": 27, "100 K": 22, "200 K": 1, "298 K": -31, "600 K": -174, "1000 K": -423}, "vibrational_entropy_J_per_K_mol_atoms": {"50 K": 4.1, "100 K": 12.9, "200 K": 27.0, "298 K": 36.2, "600 K": 53.2, "1000 K": 65.9}, "isochoric_heat_capacity_J_per_K_mol_atoms": {"50 K": 8.2, "100 K": 17.2, "200 K": 22.5, "298 K": 23.8, "600 K": 24.6, "1000 K": 24.8}, "isochoric_specific_heat_at_298_K_J_per_g_K": 0.328, "mean_on_site_force_constant_N_per_m": {"Mn": 102, "Co": 55, "Sb": 146}, "rms_displacement_along_one_axis_at_298_K_Å": {"Mn": 0.093, "Co": 0.125, "Sb": 0.087}, "rms_displacement_along_one_axis_at_0_K_Å": {"Mn": 0.046, "Co": 0.054, "Sb": 0.036}, "rms_displacement_by_axis_at_298_K_Å": {"Mn": {"a": 0.094, "b": 0.092, "c": 0.095}, "Co": {"a": 0.164, "b": 0.098, "c": 0.102}, "Sb": {"a": 0.074, "b": 0.074, "c": 0.108}}}, "structure": {"cell": {"a": 3.857, "b": 3.98, "c": 7.893}, "sites": [["Mn", "2a", 0, 0, 0], ["Mn", "2b", 0, 0.5, 0.2524], ["Co", "2a", 0, 0, 0.5149], ["Sb", "2b", 0, 0.5, 0.7556]], "relaxed_in": "r²SCAN", "starting_structure": "a calculated one from the Materials Project"}, "ground_state": {"method": "r²SCAN", "program": "dft", "energy_above_hull_meV_per_atom": 215, "magnetic_order": "antiferromagnetic", "kind_of_order_is_decided_in_this_method": false}, "notes_on_the_results": {"notes": ["For the interpolation, each force constant is shared among its pair's periodic images, with weights that fall as the seventh power of their distance, and the shares are then adjusted to meet Born and Huang's conditions of rotational invariance and zero stress. That leaves the modes at the superlattice's own wavevectors as they were calculated.", "The zone's boundary is listed only where a wave doubles the cell. The softest mode there has 43% of its kinetic energy on Co, 42% on Mn and 16% on Sb.", "The spectrum has no gap wider than 6 cm⁻¹.", "The forces are those of its calculated antiferromagnetic order at 0 K.", "The dispersion's lines are in the reciprocal axes of the conventional cell, and run from Γ up to the wave that doubles the primitive cell. A point with * is interpolated, which is least sure for the lowest branches, and can make a real mode imaginary, or an imaginary one real.", "The remaining notes are on the crystal's structure and ground state.", "The crystal's relaxation began in space group F-43m with 4 atoms in the primitive cell, and didn't keep that symmetry.", "Against the structure on which the magnetic orders were first compared, the lowest one's relaxation strains the crystal by up to 23.7% and shifts atoms by up to 0.06 Å."]}, "run_times": {"this_property": ["r²SCAN single point, 50 runs (spin-polarised): from 22 s (8 atoms, 1,152 k-points) to 8.5 min (16 atoms, 576 k-points) on 16 vCPUs, summing to 2.6 h.", "r²SCAN single point, 25 runs (32 atoms, 288 k-points, spin-polarised): 2.7 to 7.8 min each on 32 vCPUs, summing to 2.2 h.", "phonopy, phonon spectrum and thermal properties from given force constants (4 atoms): 2 s on 4 vCPUs (AMD EPYC).", "phonopy, phonon spectrum and thermal properties from given force constants (4 atoms): 1 s on 1 vCPU (Intel Xeon).", "phonopy, phonon density of states from given force constants (4 atoms): 1 s on 1 vCPU (Intel Xeon).", "phonopy, phonon dispersion from given force constants (4 atoms): 1 s on 1 vCPU (Intel Xeon).", "Together these used 112 vCPU-hours."]}}